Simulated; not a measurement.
{"series": "A film of a polar (Pca2₁) fluorite-type crystal (001), 4 cation planes thick, at the polar bulk's lattice, between W(110) electrodes", "what_changes": "the film", "about": "These values are gathered from the members' own records, and the series may have further members that aren't given here. A pair of members is compared in the methods that have both. The methods disagree on it if two put it in opposite orders, each by more than any stated margin, and it's otherwise too close to tell if one is within that margin. Signs are counted likewise. A percentage is null where the mean size is within the margin. Agreement between methods doesn't show that they're right.", "quantities": [{"quantity": "the upward polarisation in the film's middle, as a share of the bulk's at the same strain, after relaxing from the upward state", "methods_and_checks": ["Each is a shorted, periodic stack at 0 K, relaxed in r²SCAN+rVV10 in VASP from one domain, with interfaces that the learned potential PET-MAD proposed. The other methods are single points on that structure. The electrodes are strained onto the film, by amounts and in cells that can differ between members. An alloy is one ordered arrangement. A stack with an electrode of pure Fe, Co or Ni has collinear spin, and any other has no spin, even if it's magnetic. The barriers' changes on switching also miss our mark. Eight are a mean of 0.7 eV (130%) from measured ones, which is worse than guessing no change. SrRuO₃'s screening length on BaTiO₃ is 2.1 and 3.4 times two measured ones. An electrode twice as thick moved two stacks' changes by 0.05 eV (14 and 10%). Faces of nearly the same energy can have very different barriers, and the search can miss a lower one. Between HfO₂, Hf₀.₅Zr₀.₅O₂ and ZrO₂ on one electrode, beyond the usual shift between those films, 30% of the barriers differed by over 0.25 eV (14% of their mean), and the worst by 2.5 eV, which can reverse the change on switching. So such a difference may come from the face that was found, and not from the film or electrode."], "members": [{"member": "HfO₂", "note": "Its cell has 79 Å², with an electrode strained by up to 2%. It has doubts on its thinness.", "r²SCAN+rVV10": 1.12}, {"member": "Hf₀.₅Zr₀.₅O₂", "note": "Its cell has 79 Å², with an electrode strained by up to 2%. It has doubts on its thinness.", "r²SCAN+rVV10": 1.13}, {"member": "ZrO₂", "note": "Its cell has 80 Å², with an electrode strained by up to 3%. It has doubts on its thinness.", "r²SCAN+rVV10": 1.08}]}]}